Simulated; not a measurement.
{"formula": "WMo2Se6", "space_group": "P-6m2", "property": "spin–orbit splittings at the band edges", "method": {"name": "r²SCAN with spin–orbit coupling", "program": "dft", "known_error": "In our tests on 11 semiconductors with no atom heavier than tellurium, r²SCAN's split-off energies were typically 5% under the measured ones (in Carrier and Wei, arXiv:cond-mat/0403409), while its gaps are usually too narrow, and its spin splittings have had only one test against measurement (Sakano et al., arXiv:1205.3005)."}, "notes": ["The bands, and so the gap, were made self-consistent with spin–orbit coupling, with no atom moved.", "Coordinates of k are in the reciprocal axes of the conventional cell."], "caution": "The crystal's structure or ground state is in some doubt; see the notes after the results.", "structure": {"cell": {"a": 3.303, "c": 20.28}, "sites": [["W", "1a", 0, 0, 0], ["Mo", "2h", "1/3", "2/3", 0.3235], ["Se", "2g", 0, 0, 0.2417], ["Se", "2g", 0, 0, 0.4052], ["Se", "2h", "1/3", "2/3", 0.0821]], "relaxed_in": "r²SCAN+rVV10", "starting_structure": "a calculated one from the Alexandria database"}, "values": {"r²SCAN_gap_without_the_coupling_eV": 1.09, "r²SCAN_gap_with_the_coupling_eV": 1.04, "valence_top_at": "A", "conduction_bottom_at": "near k = (0.18, 0.18, 0)", "valence_spin_splitting_meV": 0, "valence_spin_splitting_coefficient_α_eV_Å": "under 0.05", "conduction_spin_splitting_meV": 22}, "ground_state": {"method": "r²SCAN+rVV10", "program": "dft", "energy_above_hull_meV_per_atom": 9, "magnetic_order": "none"}, "notes_on_the_results": {"notes": ["Without the coupling, neither edge is a threefold level that lies clear of the other bands, so no split-off energy is given.", "Spins at the valence edge: the band's two branches lie within 1 meV of each other. Near A they have no splitting that is linear in k, or one with a coefficient under 0.05 eV Å.", "Spins at the conduction edge: the band's two branches lie 22 meV apart, with their spins along [0 0 1]. The edge is a valley away from the k-points at which time reversal makes them meet, so it has no linear coefficient.", "The remaining notes are on the crystal's structure and ground state.", "At its size, the gap in r²SCAN+rVV10 is typically 20 to 40% too narrow, by our tests, and can be under half the real one."]}, "run_times": {"this_property": ["r²SCAN single point, 2 runs (9 atoms): 10 s (98 k-points) and 17 s (242 k-points) on 4 vCPUs (AMD EPYC).", "r²SCAN single point with band energies, 2 runs (9 atoms, 98 k-points): 17 s (bands at 18 k-points) and 20 s (bands at 47 k-points) on 4 vCPUs (AMD EPYC).", "r²SCAN+SOC single point with band energies (9 atoms, 98 k-points, with a search for the band edges over many further k-points): 33 s on 16 vCPUs (AMD EPYC).", "Together these used 13 vCPU-minutes."]}}